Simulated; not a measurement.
{"material": "amorphous Si₅₈Li₂₂B₂₀ oxide", "family": "silicate glasses and oxynitrides", "design": {"base": "Si", "second": "B", "second_percent": 20, "third": "Li", "third_percent": 22, "fourth": null, "fourth_percent": 0, "nitrogen": 0}, "nominal_atomic_percent": {"B": 7.78, "Li": 8.56, "O": 61.09, "Si": 22.57}, "method": "One cell of this glass, which learned potentials quenched from the melt and DFT then relaxed. One cell's values scatter about the glass's. Springs kept the hot anions from pairing. So fast a quench leaves more disorder than a real glass has, and the composition may really crystallise or unmix. VASP then calculated the cells in r²SCAN+rVV10 at one k-point, without spin. A cell counts as relaxed if no force is over 0.15 eV/Å. A learned potential proposes how the ions follow a strain or a field, and directions in which it slides are pinned. That can leave one cell's modulus a fifth too high. The moduli are Voigt's averages, an upper bound. Neighbours are counted within 1.32 times the cation's usual distance to its three nearest anions, and their means are over the cations. The mean bond length averages each kind of bond's median. The formation energy is from the elements' crystals and molecules, whose runs had their own cutoff and k-meshes, with no correction. The electrons' responses are plain r²SCAN's. The spectrum is of independent electrons on a finer mesh, with the empty bands raised by HSE06's shift. Tauc's line is fitted where α is 30,000 to 200,000 per cm, and no gap is given where it ends well below the cells' lowest transitions. The index is at 633 nm, from ε∞ in a finite field, with that spectrum's dispersion.", "check_against_measurements": {"summary": "Against measurements on dense films and bulk glasses of oxides and oxynitrides, this method's mean error, and its root-mean-square error in a change, were: density 1% low and 5% (45 cases); Young's modulus 18% low and 21% (29 cases); index 1% high and 3% (34 cases); dielectric constant κ 3% low and 37% (76 cases); Tauc gap 13% low and 23% (31 cases, and 1 with no value). Over amorphous materials of all sorts, they were 1% high and 2% for 50 bond lengths, and 1% high and 13% for 53 coordination numbers. No formation energy or thermal conductivity was compared.", "properties": {"density": {"bar": "met", "least_change_taken_as_resolved": "12%"}, "Young's modulus": {"bar": "missed, with an error in a change of 21% (23% among films), against a bar of 11% and 64% for predicting no change", "least_change_taken_as_resolved": "26%"}, "refractive index": {"bar": "missed, with an error in a change of 4.1% among films, against a bar of 3.5% and 19% for predicting no change", "least_change_taken_as_resolved": "7%"}, "dielectric constant κ": {"bar": "missed, with an error in a change of 37% (45% among films), against a bar of 15% and 90% for predicting no change", "least_change_taken_as_resolved": "57%"}, "Tauc gap": {"bar": "missed, with an error in a change of 23%, against a bar of 9% and 39% for predicting no change", "least_change_taken_as_resolved": "26%"}, "mean bond length": {"bar": "missed, with an error in a change of 2.7% among films, against a bar of 2% and 22% for predicting no change", "least_change_taken_as_resolved": "4%"}, "mean coordination number": {"bar": "missed, with an error in a change of 13% (15% among films), against a bar of 10% and 69% for predicting no change", "least_change_taken_as_resolved": "17%"}}}, "atoms_in_the_cell": {"B": 8, "Li": 8, "O": 60, "Si": 22}, "density_g_per_cm3": 2.479, "youngs_modulus_gpa": 87.071, "mean_coordination": 3.868, "mean_bond_length_angstrom": 1.672, "formation_energy_ev_per_atom": -2.811, "bulk_modulus_gpa": 52.629, "shear_modulus_gpa": 35.561, "failures": [], "structure_from_the_learned_potential": {"cubic_cell_side_angstrom": 10.491, "positions_angstrom": {"B": [[6.897, 9.195, 6.732], [0.376, 0.178, 8.925], [8.999, 8.928, 1.934], [6.756, 2.571, 2.883], [0.774, 9.523, 0.72], [0.528, 1.56, 5.146], [1.21, 6.058, 4.075], [3.925, 6.392, 7.898]], "Li": [[2.746, 1.329, 9.104], [8.778, 9.504, 9.619], [5.204, 2.862, 9.613], [0.006, 6.767, 0.693], [6.325, 10.017, 3.179], [8.76, 3.893, 1.983], [9.551, 2.136, 9.452], [1.45, 7.931, 8.791]], "O": [[1.089, 2.682, 5.692], [9.857, 8.943, 0.883], [8.345, 2.004, 7.614], [3.931, 2.191, 5.018], [8.229, 10.017, 2.259], [7.357, 4.732, 0.709], [5.663, 8.958, 6.171], [8.457, 0.738, 10.285], [2.883, 9.136, 5.783], [5.479, 4.328, 4.914], [3.234, 1.374, 2.596], [6.44, 8.059, 3.613], [7.122, 6.499, 9.388], [5.772, 3.497, 2.35], [5.971, 1.488, 3.433], [7.667, 4.193, 6.301], [7.296, 8.299, 7.669], [9.927, 0.964, 5.723], [10.156, 4.96, 1.418], [8.644, 7.796, 5.213], [1.018, 0.274, 1.43], [2.189, 4.504, 0.586], [4.712, 7.424, 8.563], [1.01, 0.981, 4.009], [4.03, 8.235, 2.551], [7.661, 10.283, 6.405], [0.919, 4.415, 7.648], [9.173, 4.608, 9.179], [8.821, 7.719, 2.591], [5.582, 6.137, 2.124], [1.033, 2.803, 2.156], [3.842, 9.476, 0.292], [4.454, 6.578, 4.529], [4.814, 5.726, 6.98], [4.54, 10.273, 4.275], [1.655, 5.266, 3.07], [7.625, 3.203, 3.875], [0.811, 1.417, 8.912], [2.023, 7.066, 4.507], [1.623, 8.442, 1.205], [4.726, 1.08, 9.555], [9.49, 6.137, 7.162], [4.182, 0.448, 6.912], [0.475, 6.53, 9.359], [0.892, 9.636, 9.716], [3.102, 2.777, 7.436], [6.808, 3.838, 8.816], [4.768, 4.531, 0.209], [7.714, 2.139, 1.871], [6.225, 9.1, 9.751], [9.758, 10.257, 8.089], [10.471, 5.951, 4.71], [2.839, 4.656, 5.663], [3.462, 6.815, 0.5], [2.736, 7.043, 7.235], [7.59, 5.755, 4.073], [6.107, 0.205, 1.153], [0.535, 8.056, 6.342], [3.328, 5.411, 8.79], [5.763, 2.468, 6.984]], "Si": [[1.94, 3.68, 6.64], [5.071, 7.215, 3.205], [9.893, 6.98, 5.871], [5.859, 4.74, 1.391], [10.367, 5.462, 8.378], [1.574, 1.324, 2.512], [7.887, 7.324, 3.862], [7.66, 4.997, 9.617], [4.389, 1.318, 3.729], [4.276, 2.017, 6.591], [7.175, 3.116, 7.394], [6.244, 7.761, 8.817], [1.082, 4.391, 1.795], [7.69, 0.697, 1.16], [8.958, 0.624, 6.95], [4.334, 9.782, 5.799], [7.089, 4.386, 4.796], [2.096, 7.768, 5.961], [4.344, 5.302, 5.524], [3.217, 8.264, 1.139], [3.357, 5.347, 10.37], [5.192, 10.275, 10.348]]}}, "structure_relaxed_by_dft": {"cubic_cell_side_angstrom": 10.484, "positions_angstrom": {"B": [[6.897, 9.173, 6.713], [0.381, 0.189, 8.918], [8.997, 8.923, 1.931], [6.753, 2.57, 2.875], [0.773, 9.519, 0.713], [0.522, 1.558, 5.135], [1.203, 6.043, 4.078], [3.928, 6.38, 7.893]], "Li": [[2.74, 1.374, 9.119], [8.76, 9.485, 9.583], [5.2, 2.883, 9.594], [0.004, 6.788, 0.697], [6.328, 10.018, 3.177], [8.755, 3.871, 2.024], [9.539, 2.167, 9.452], [1.464, 7.938, 8.771]], "O": [[1.084, 2.675, 5.689], [9.848, 8.927, 0.869], [8.335, 2.001, 7.611], [3.928, 2.183, 5.021], [8.236, 10.021, 2.258], [7.355, 4.73, 0.726], [5.665, 8.927, 6.15], [8.452, 0.733, 10.263], [2.881, 9.13, 5.763], [5.477, 4.316, 4.901], [3.233, 1.373, 2.588], [6.435, 8.066, 3.604], [7.131, 6.5, 9.403], [5.755, 3.488, 2.344], [5.976, 1.49, 3.439], [7.665, 4.191, 6.298], [7.297, 8.277, 7.657], [9.904, 0.967, 5.702], [10.142, 4.965, 1.419], [8.63, 7.803, 5.223], [1.008, 0.276, 1.425], [2.184, 4.488, 0.587], [4.716, 7.407, 8.565], [1.016, 0.975, 4.003], [4.014, 8.226, 2.551], [7.647, 10.275, 6.397], [0.912, 4.413, 7.639], [9.177, 4.599, 9.186], [8.821, 7.72, 2.601], [5.576, 6.137, 2.126], [1.02, 2.796, 2.154], [3.844, 9.463, 0.285], [4.455, 6.575, 4.534], [4.823, 5.709, 6.975], [4.545, 10.262, 4.262], [1.65, 5.24, 3.081], [7.634, 3.218, 3.853], [0.806, 1.435, 8.916], [2.016, 7.059, 4.5], [1.618, 8.441, 1.212], [4.721, 1.09, 9.55], [9.472, 6.139, 7.174], [4.202, 0.43, 6.905], [0.491, 6.527, 9.359], [0.898, 9.633, 9.703], [3.087, 2.755, 7.436], [6.814, 3.838, 8.822], [4.763, 4.537, 0.205], [7.706, 2.142, 1.854], [6.223, 9.102, 9.735], [9.76, 10.257, 8.072], [10.455, 5.945, 4.721], [2.836, 4.648, 5.665], [3.445, 6.809, 0.493], [2.744, 7.04, 7.226], [7.582, 5.762, 4.079], [6.105, 0.198, 1.155], [0.536, 8.051, 6.346], [3.321, 5.394, 8.775], [5.751, 2.475, 6.999]], "Si": [[1.934, 3.669, 6.638], [5.067, 7.215, 3.208], [9.878, 6.98, 5.88], [5.849, 4.739, 1.394], [10.363, 5.458, 8.379], [1.572, 1.319, 2.508], [7.88, 7.329, 3.867], [7.666, 4.996, 9.63], [4.39, 1.319, 3.724], [4.273, 2.002, 6.595], [7.168, 3.117, 7.394], [6.249, 7.752, 8.814], [1.074, 4.383, 1.795], [7.689, 0.696, 1.152], [8.947, 0.623, 6.935], [4.339, 9.76, 5.783], [7.089, 4.388, 4.792], [2.096, 7.764, 5.953], [4.345, 5.288, 5.518], [3.211, 8.257, 1.137], [3.344, 5.339, 10.357], [5.189, 10.271, 10.338]]}}, "run_times": ["melt and quench on the learned potential PET-MAD-S 1.6 (with VASP's single points, to correct its pressure), 6 runs (97 to 100 atoms): 3,934 to 5,098 s each on 4 vCPUs (Intel Xeon).", "r²SCAN+rVV10 relaxation in VASP, 6 runs (97 to 100 atoms): 182 to 364 s each on 16 vCPUs (AMD EPYC).", "r²SCAN response to a field in VASP, 4 runs (98 to 100 atoms): 695 to 961 s each on 16 vCPUs (AMD EPYC, Intel Xeon).", "r²SCAN response to a field in VASP (again, by damped steps, as the Born charges had missed their sum rule), 2 runs (98 atoms): 816 to 888 s each on 16 vCPUs (AMD EPYC, Intel Xeon).", "r²SCAN+rVV10 force constants in VASP, 4 runs (98 to 100 atoms): 299 to 426 s each on 16 vCPUs (AMD EPYC, Intel Xeon).", "r²SCAN+rVV10 elastic constants in VASP, 6 runs (97 to 100 atoms): 494 to 653 s each on 16 vCPUs (AMD EPYC, Intel Xeon).", "HSE06 levels in VASP, 4 runs (98 to 100 atoms): 50 to 108 s each on 16 vCPUs (AMD EPYC, Intel Xeon).", "r²SCAN optical spectrum in VASP, 4 runs (98 to 100 atoms): 212 to 631 s each on 16 vCPUs (AMD EPYC, Intel Xeon)."]}